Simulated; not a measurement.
{"formula": "Cd4Te3S", "space_group": "Pmn2_1", "property": "relaxed structure and formation energy", "method": {"name": "r²SCAN+rVV10", "program": "dft", "known_error": "On compounds with a large volume per atom in our tests, it missed measured formation enthalpies by 0.06 eV per atom and volumes by 1.7% on average. Its competing phases and elements may have used any of our builds. Put on one zero, their energies agreed within 0.13 meV per atom in nine of ten, but about one magnetic run in fifty ended in another state."}, "notes": ["A learned potential took the relaxation's first steps, and DFT finished it. No distortion of lower symmetry was looked for, except any that an order of spins or orbitals brings, so the crystal may be unstable against one.", "The values with spin–orbit coupling rest on a further run, with no atom moved. All the others leave it out.", "The hull is built from a list of measured and predicted phases of these elements, in the same method. Most of those were relaxed by a learned potential and then loosely by DFT, which in a few left the potential's cell as it was.", "A label such as Cd1 counts that element's sites, in the structure's order.", "The formation energy is relative to hcp Cd, trigonal Te and orthorhombic S₈.", "Our list of phases has no other structure of this formula, so none was compared.", "The gap in r²SCAN+rVV10 is typically 20 to 30% too narrow, by our tests.", "With spin–orbit coupling a gap in r²SCAN+rVV10 is usually too narrow, so it needn't be nearer the real one than the gap without."], "caution": "Some of these results are doubtful; see the notes after them.", "values": {"formation_energy_eV_per_atom": -0.57, "energy_above_hull_meV_per_atom": 14, "cohesive_energy_eV_per_atom": 2.56, "band_gap_eV": 1.22, "gap_is_direct": true, "least_direct_gap_eV": 1.22, "density_g_per_cm3": 5.62, "volume_Å3_per_atom": 31.96, "magnetic_order": "none", "formation_energy_with_spin_orbit_eV_per_atom": -0.564, "band_gap_with_spin_orbit_eV": 1.03, "least_direct_gap_with_spin_orbit_eV": 1.03, "dimensions_of_bonding": 3, "is_polar": true, "nearest_neighbours_Å": {"Cd–S": 2.54, "Cd–Te": 2.81}, "neighbours": {"Cd1": "1 S at 2.55 Å and 3 Te at 2.82 Å [CdSTe₃ tetrahedron, angles 104 to 113°]", "Cd2": "1 S at 2.54 Å and 3 Te (2 at 2.81 and 1 at 2.82 Å) [CdSTe₃ tetrahedron, angles 103 to 114°]", "Cd3": "1 S at 2.55 Å and 3 Te (2 at 2.82 and 1 at 2.84 Å) [CdSTe₃ tetrahedron, angles 105 to 113°]", "Te1": "4 Cd (2 at 2.82 and 2 at 2.84 Å)", "Te2": "4 Cd (1 at 2.81 and 3 at 2.82 Å)", "S": "4 Cd (1 at 2.54 and 3 at 2.55 Å)"}, "lowest_mixture_of_other_formulas": [{"formula": "CdTe", "space_group": "F-43m", "share_of_atoms": 0.75, "formation_energy_eV_per_atom": -0.517, "structure_is_from": "the Materials Project"}, {"formula": "CdS", "space_group": "P6_3mc", "share_of_atoms": 0.25, "formation_energy_eV_per_atom": -0.786, "structure_is_from": "the Materials Project"}], "energy_above_that_mixture_meV_per_atom": 14}, "structure": {"cell": {"a": 8.967, "b": 7.758, "c": 7.35}, "sites": [["Cd", "2a", 0, 0.1373, 0], ["Cd", "2a", 0, 0.8262, 0.4629], ["Cd", "4b", 0.2339, 0.6756, 0.0019], ["Te", "2a", 0, 0.1593, 0.6167], ["Te", "4b", 0.248, 0.3298, 0.1184], ["S", "2a", 0, 0.8284, 0.1166]], "relaxed_in": "r²SCAN+rVV10", "before_relaxation": {"source": "a calculated one from the Alexandria database", "space_group": "Pmn2_1", "cell": {"a": 9.094, "b": 7.872, "c": 7.45}, "sites": [["Cd", "2a", 0, 0.1379, 0], ["Cd", "2a", 0, 0.827, 0.4635], ["Cd", "4b", 0.2342, 0.6754, 0.0015], ["Te", "2a", 0, 0.1594, 0.6166], ["Te", "4b", 0.2481, 0.3299, 0.1179], ["S", "2a", 0, 0.8286, 0.1164]]}}, "notes_on_the_results": {"notes": ["Through its 3 Te and 1 S, each Cd shares corners with 12 Cd (Cd–S/Te–Cd 106 to 115°).", "The relaxed crystal is itself among the listed phases, one from Alexandria.", "No moments survive from a start with parallel spins.", "The band gap is direct, at Γ.", "Its band edges weren't searched for again with spin–orbit coupling, so its gap with that may be too wide."]}, "run_times": {"relaxation_and_ground_state": ["The learned potential PET-MAD, first guess at the structure, which DFT may not use (16 atoms): 9 s on 4 vCPUs (Intel Xeon).", "r²SCAN+rVV10 single point, 2 runs (16 atoms, 3×3×3 k-mesh): 35 s and 57 s (spin-polarised) on 4 vCPUs.", "r²SCAN+rVV10 single point (16 atoms, 96 k-points): 20 s on 16 vCPUs (AMD EPYC).", "r²SCAN+rVV10 relaxation (16 atoms, 3×3×3 k-mesh, 4 steps): 15 s on 16 vCPUs (AMD EPYC).", "r²SCAN+rVV10 single point with band energies (16 atoms, 3×3×3 k-mesh, bands at 57 k-points): 26 s on 16 vCPUs (AMD EPYC).", "r²SCAN+rVV10 single point with band energies (16 atoms, 3×3×3 k-mesh, bands at 4 k-points): 25 s on 4 vCPUs (AMD EPYC).", "r²SCAN+rVV10+SOC single point with band energies (16 atoms, 3×3×3 k-mesh, bands at 11 k-points): 43 s on 16 vCPUs (AMD EPYC).", "Together these used 36 vCPU-minutes."]}}